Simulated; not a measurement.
{"formula": "Na2BiCuF8", "space_group": "P-1", "property": "magnetic ordering temperature, exchange couplings and magnons", "method": {"name": "r²SCAN+U (U = 3 eV on Cu) fit to collinear orders' energies, with a classical Monte Carlo", "program": "The DFT code and UppASD 6.0.2", "known_error": "Our tests had too few crystals with such spins to give its error."}, "notes": ["The couplings are from the energies of collinear orders, with the relaxed crystal held. 14 runs were made, in cells of up to 24 atoms. The k-meshes have 60 to 75 points.", "The Curie–Weiss temperature is much rougher than an ordering temperature, and can have the wrong sign where couplings compete.", "With the same couplings, quantum spins S would have mean-field and Curie–Weiss temperatures (S + 1)/S times as large as these classical ones.", "With a U the couplings and magnons may still be too strong. Classical spins order too low, which can hide that in the temperature.", "The values leave out spin–orbit coupling.", "The remaining notes are on the crystal's structure and ground state.", "In our tests on five chlorides and bromides, the gap in r²SCAN with a U was up to 1.5 eV too narrow. We have tested no fluoride, whose gap may be several eV too narrow.", "r²SCAN+U can choose the wrong magnetic order, or give one to a crystal that really has none.", "Where Cu is beyond divalent, the gap and the moments can be false: r²SCAN with a U gave both to LaCuO₃, whose films are paramagnetic metals (Wang et al., arXiv:2504.07369, 2025)."], "caution": "Some of these results are doubtful; see the notes after them.", "structure": {"cell": {"a": 3.864, "b": 5.272, "c": 7.78, "alpha": 86.04, "beta": 89.68, "gamma": 87.27}, "sites": [["Na", "2i", 0.4911, 0.4679, 0.2789], ["Bi", "1a", 0, 0, 0], ["Cu", "1b", 0, 0, 0.5], ["F", "2i", 0.0212, 0.3283, 0.8212], ["F", "2i", 0.0275, 0.1499, 0.2674], ["F", "2i", 0.3711, 0.7678, 0.4709], ["F", "2i", 0.507, 0.2175, 0.0446]], "relaxed_in": "r²SCAN+U (U = 3 eV on Cu)", "starting_structure": "a calculated one from the Alexandria database"}, "values": {"neel_temperature_K": null}, "ground_state": {"method": "r²SCAN+U", "program": "dft", "energy_above_hull_meV_per_atom": 86, "magnetic_order": "antiferromagnetic"}, "notes_on_the_results": {"notes": ["The fit is too poor for any of the figures below to be given as a value. Such a misfit comes from couplings of more than two spins, from orbitals that are filled differently in different orders, or from longer couplings than could be fitted.", "They are fitted to E = −Σ J e·e over pairs of unit vectors, so a positive J favours parallel spins. There are 4 couplings, out to 7.8 Å, which take in those of longer bonds. Of the couplings, 2 are too small to tell from none, and taken as none. The fit has no separate term for 2 bonds within that reach, the shortest at 6.68 Å, so their couplings are either missing or taken in by others. The fit misses the energies by 9.4 meV per spin, where those energies span 47 meV per spin. The spins are Cu 0.7 μB, by the orders' net moments.", "The chief couplings in meV, each with the first atom's number of such neighbours and how their spins lie: Cu–Cu −13.8 (2 at 3.86 Å, opposed), +9.5 (2 at 7.78 Å, parallel).", "All of one atom's couplings add up to: Cu +46.6 meV. In such a sum each counts as positive where it favours this order. In the model, parallel spins lie 28 meV per spin above this order, with the structure held.", "In the model this order is stable against every small turn, so no spiral, canting or other order lies lower.", "In a classical Monte Carlo (UppASD) it orders at 74 K, against 180 K in mean field. In one direction its order has next to no stiffness, since its layers or chains are hardly coupled or since couplings cancel, and a lone layer or chain of such spins never quite orders. So the Monte Carlo's figure is only an estimate: the temperature at which the order spreads across the finite sample that was simulated, or across one of its layers. Whether and where the real crystal orders would depend on its anisotropy and on quantum fluctuations, which are left out. The Curie–Weiss temperature is −33 K for these classical spins.", "Magnons, by UppASD's linear spin-wave theory without anisotropy: their band is 190 meV wide, and long waves travel at 78 km/s in the fastest direction. The long waves' speed in the slowest direction couldn't be settled."]}, "run_times": {"this_property": ["r²SCAN+U single point, 14 runs (24 atoms, spin-polarised): from 15 s to 51 s (both of those: 64 k-points) on 16 vCPUs (Intel Xeon), summing to 6.3 min.", "UppASD, classical Heisenberg Monte Carlo temperature scan with the model's ground state and spin waves (2 spins and 4 couplings per cell, supercells of some thousands of spins): 20 s on 16 vCPUs (AMD EPYC).", "Together these used 1.8 vCPU-hours."]}}